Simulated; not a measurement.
{"formula": "MnGaSe3", "space_group": "Cmc2_1", "property": "lattice thermal conductivity", "of": {"temperature_K": 300}, "method": {"name": "the phonons' Boltzmann equation with three-phonon, four-phonon and isotope scattering but none by electrons or spins, and wave-like tunnelling between branches, on forces from r²SCAN+rVV10", "program": "The DFT code, phono3py 4.13 and FourPhonon 1.3, with our own scripts for the force constants", "known_error": "In our test on six metals, against the lattice's part in published calculations that have the electrons' scattering, three came within 15% and three were about 2 to 4 times too high, and four carbides and nitrides that we checked for their high values were 4 to 9 times too high."}, "notes": ["The crystal is taken as perfectly ordered, and any mixing of its elements on one kind of site, as in a solid solution, would usually lower the conductivity, and greatly if their masses differ widely.", "The conductivity is a mean over directions, for the perfect lattice as it is at 0 K, whether or not that survives to this temperature.", "The force constants were fitted to the forces in 142 randomly displaced supercells, without the long-range forces of Born charges, which need a gap.", "Across weak bonds the value is the least sure: in three layered crystals, other random supercells moved it by 11 to 24%, and the ratio of the best direction to the worst by up to 37%.", "The forces are those of the ferromagnetic state that was calculated, at 0 K. Heat that the spins carry is left out, and so is their scattering of phonons. That scattering would lower the lattice's part, above all where the spins are disordered.", "The strongest bonds set the cubic forces' share, which says little of a loosely held atom.", "The carriers' medians are weighted by the heat that each mode carries, and that of the free path needn't be the product of the other two. These medians follow whichever modes still carry the heat, so more scattering can raise them.", "The carriers' speed along a direction is only its part that way, and the figures that name no direction are of the mean.", "Branches are counted from the lowest at each wavevector.", "The phonons' mesh has 918 wavevectors, and a listed mode's share of the heat is that of all its equivalent wavevectors together. The modes nearest Γ also stand for the longer waves that the mesh misses, so their shares, and those of the lowest frequencies, depend on the mesh.", "Tunnelling between branches is in the conductivity, and is left out of the shares of the heat and of the medians.", "An element's sites are numbered in the order in which the structure lists them.", "The heat capacity and the diffusivity too are the vibrations' alone.", "The supercells' electrons are smeared by 0.2 eV, which weakens any anomaly that comes from the Fermi surface.", "Wavevectors q are in the reciprocal axes of the conventional cell. After ≡ comes the shortest equivalent one.", "The remaining notes are on the crystal's structure and ground state.", "Without a U, r²SCAN+rVV10 can turn an insulating sulfide or selenide with moments into a metal, as r²SCAN did GaV₄S₈ in our tests, though most such metals had no gap in HSE06 either.", "r²SCAN+rVV10 can give a metal moments that are too large, or that the real one lacks, and can choose the wrong order."], "structure": {"cell": {"a": 3.783, "b": 19.388, "c": 6.225}, "sites": [["Mn", "4a", 0, 0.1688, 0], ["Ga", "4a", 0, 0.3809, 0.0689], ["Se", "4a", 0, 0.0625, 0.7319], ["Se", "4a", 0, 0.2724, 0.2723], ["Se", "4a", 0, 0.3931, 0.6911]], "relaxed_in": "r²SCAN+rVV10", "starting_structure": "a calculated one from the Alexandria database"}, "values": {"conductivity_W_per_m_K": 3.8, "conductivity_by_axis_W_per_m_K": {"a": 6.0, "b": 0.67, "c": 4.6}, "isotopically_pure_conductivity_W_per_m_K": 3.8, "conductivity_in_100_nm_grains_W_per_m_K": 2.7, "conductivity_by_axis_within_one_100_nm_grain_W_per_m_K": {"a": 4.5, "b": 0.41, "c": 3.2}, "frequency_below_which_heat_is_carried_in_100_nm_grains_cm-1": {"50%": 59, "90%": 104}, "percent_of_heat_by_the_lowest_three_branches_in_100_nm_grains": 52, "lattice_thermal_diffusivity_mm2_per_s": 2.2, "isochoric_heat_capacity_MJ_per_m3_K": 1.72, "heat_carriers": {"median_free_path_nm": 23, "median_speed_km_per_s": 1.7, "median_lifetime_ps": 14, "percent_of_heat_capacity_that_carries_half_the_heat": 2.6}, "heat_carriers_along_the_best_direction": {"median_speed_km_per_s": 1.5, "median_lifetime_ps": 11, "percent_of_heat_capacity_that_carries_half_the_heat": 2.6}, "heat_carriers_along_the_worst_direction": {"median_speed_km_per_s": 1.1, "median_lifetime_ps": 35, "percent_of_heat_capacity_that_carries_half_the_heat": 0.14}, "frequency_below_which_heat_is_carried_cm-1": {"50%": 48, "90%": 96}, "percent_of_heat_by_frequency_cm-1": {"0 to 40": 43, "40 to 60": 20, "60 to 80": 17, "80 to 100": 12, "100 to 120": 5, "over 120": 4}, "percent_of_heat_by_branch": {"1": 19, "2": 21, "3": 23, "4": 6, "5": 6, "6": 5, "7 to 30": 20}, "modes_that_carry_the_most_heat": [{"branch": 3, "at": "q = (0, 0, 1/9)", "equivalent_wavevectors": 2, "frequency_cm-1": 27, "speed_km_per_s": 4.5, "lifetime_ps": 66, "percent_of_heat": 3.0}, {"branch": 3, "at": "q = (0, 1/3, 1/9)", "equivalent_wavevectors": 4, "frequency_cm-1": 28, "speed_km_per_s": 4.2, "lifetime_ps": 44, "percent_of_heat": 2.8}, {"branch": 3, "at": "q = (1/17, 0, 0)", "equivalent_wavevectors": 2, "frequency_cm-1": 22, "speed_km_per_s": 4.0, "lifetime_ps": 86, "percent_of_heat": 2.6}, {"branch": 2, "at": "q = (1/17, 1/3, 1/9)", "equivalent_wavevectors": 8, "frequency_cm-1": 22, "speed_km_per_s": 2.4, "lifetime_ps": 62, "percent_of_heat": 2.2}, {"branch": 2, "at": "q = (1/17, 0, 1/9)", "equivalent_wavevectors": 4, "frequency_cm-1": 20, "speed_km_per_s": 2.6, "lifetime_ps": 82, "percent_of_heat": 1.9}, {"branch": 3, "at": "q = (1/17, 1/3, 0)", "equivalent_wavevectors": 4, "frequency_cm-1": 25, "speed_km_per_s": 3.5, "lifetime_ps": 45, "percent_of_heat": 1.9}, {"branch": 3, "at": "q = (1/17, 1/3, 1/9)", "equivalent_wavevectors": 8, "frequency_cm-1": 34, "speed_km_per_s": 3.7, "lifetime_ps": 19, "percent_of_heat": 1.6}, {"branch": 3, "at": "q = (1/17, 0, 1/9)", "equivalent_wavevectors": 4, "frequency_cm-1": 33, "speed_km_per_s": 4.0, "lifetime_ps": 19, "percent_of_heat": 1.1}], "heat_capacity_weighted_anharmonic_linewidth_percent_of_frequency": 1.5, "cubic_forces_at_classical_thermal_displacements_percent_of_harmonic": 20, "four_phonon_percent_of_heat_carrying_phonons_scattering": 7, "tunnelling_percent_of_conductivity": 2}, "ground_state": {"method": "r²SCAN+rVV10", "program": "dft", "energy_above_hull_meV_per_atom": 26, "magnetic_order": "ferromagnetic"}, "notes_on_the_results": {"notes": ["In r²SCAN+rVV10 the crystal has no gap, or one of under 0.1 eV. Heat that electrons carry, which is most of a good metal's, is left out, and so is their scattering of phonons. In our test, InAs, InSb and black phosphorus, whose calculated gaps are under 0.1 eV, came within 13% of their measured conductivities. Cu, TiC and θ-TaN came within 15% of the lattice's part in published calculations that have that scattering, but W was 4 times as high. Al was about 2 to 3.5 times as high as published even without it. TiN, HfN, TaC and NbC, which were checked for their high values, were 4 to 9 times as high as published lattice parts.", "The conductivity would be 8% higher without four-phonon scattering, and 3% lower in the relaxation-time approximation.", "Our own correction for the longest sound waves, which phono3py's mesh samples poorly, gives 9% of the conductivity.", "The grains' walls are taken to scatter every phonon. The conductivity in grains includes 0.08 W/(m K) of tunnelling, which was calculated again with the walls' scattering added to the modes' widths. The values by axis within one grain include tunnelling.", "By the fitted force constants, the lowest optical mode at Γ is 44 cm⁻¹, moving the atoms mostly along a, with 58% of its kinetic energy on Se (32% on Se1 and 21% on Se3), 30% on Ga and 11% on Mn; and the lowest mode of the waves that double the cell, at the zone-boundary point q = (1, 0, 0) ≡ (0, 1, 0), is 14 cm⁻¹, moving the atoms mostly along c, with 65% of its kinetic energy on Se (23% on Se2 and 22% on Se3), 20% on Ga and 15% on Mn. Under 40 cm⁻¹ the fit can be off by tens of cm⁻¹, and can hide a weak instability. A mode can be low because its atoms are heavy, so these shares needn't show which atom is held most loosely.", "A separate calculation of its harmonic spectrum, by frozen waves, found no imaginary mode at its own wavevectors."]}, "run_times": {"this_property": ["Drawing of randomly displaced supercells: 2 s on 4 vCPUs (AMD EPYC).", "r²SCAN+rVV10 single point, 146 runs (spin-polarised): from 27 s (30 atoms, 36 k-points) to 4.8 min (50 atoms, 3×3×3 k-mesh) on 16 vCPUs, summing to 3.2 h.", "phono3py and FourPhonon, phonon Boltzmann transport with three-phonon scattering and randomly sampled four-phonon processes, after a fit of force constants to given forces (10 atoms, 918 three-phonon q-points): 4.6 min on 16 vCPUs (AMD EPYC).", "Together these used 53 vCPU-hours."]}}